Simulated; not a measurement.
{"formula": "LaCuAl", "space_group": "Pnma", "property": "plasma frequency and Fermi velocity", "method": {"name": "r²SCAN", "program": "The DFT code and BoltzTraP2 26.3.1", "known_error": "In our tests on 28 metals, its plasma frequencies missed the measured ones by 13% in the median and were mostly too high, most of all in the magnets Fe and FeSn, at 1.7 and 2.6 times the measured."}, "notes": ["BoltzTraP2 interpolated the bands from 959 irreducible k-points. The sums over the Fermi surface are at 300 K, without spin–orbit coupling. The plasma frequency is Drude's, unscreened. All electrons are taken to have one mean free path λ, which isn't calculated. Correlations that make electrons heavier are left out."], "values": {"plasma_frequency_eV": 3.48, "rms_fermi_velocity_1e5_m_per_s": 3.9, "resistivity_times_mean_free_path_1e-16_ohm_m2": 17.0, "lowest_plasma_frequency_eV": 2.61, "highest_plasma_frequency_eV": 4.19, "resistivity_times_mean_free_path_along_best_axis_1e-16_ohm_m2": 11.9, "resistivity_times_mean_free_path_along_worst_axis_1e-16_ohm_m2": 29.1}, "structure": {"cell": {"a": 7.809, "b": 4.684, "c": 6.882}, "sites": [["La", "4c", 0.0293, 0.25, 0.172], ["Cu", "4c", 0.3401, 0.25, 0.9153], ["Al", "4c", 0.1729, 0.25, 0.604]], "relaxed_in": "r²SCAN", "starting_structure": "a calculated one from the Alexandria database"}, "ground_state": {"method": "r²SCAN", "program": "dft", "energy_above_hull_meV_per_atom": 1, "magnetic_order": "none"}, "notes_on_the_results": {"notes": ["The plasma frequency is 4.19 eV along a, 3.46 along b and 2.61 along c, with a root mean square of 3.48. On their own k-mesh, these sums have 0.64 states per eV and atom at the Fermi level.", "The resistivity times λ is 11.9 × 10⁻¹⁶ Ω m² along a, 17.2 along b and 29.1 along c, with a harmonic mean of 17.0."]}, "run_times": {"this_property": ["r²SCAN single point with band energies, 7 runs (12 atoms, 200 k-points): from 11 s (bands at 60 k-points) to 47 s (bands at 375 k-points) on 16 vCPUs, summing to 2.4 min.", "BoltzTraP2, band interpolation and Boltzmann transport, 4 runs (12 atoms, 6 bands): from 2 s (60 irreducible k-points) to 8 s (959 irreducible k-points) on 4 vCPUs, summing to 17 s.", "Together these used 39 vCPU-minutes."]}}